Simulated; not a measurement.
{"formula": "AgCrTiS4", "space_group": "Cm", "property": "band gap", "method": {"name": "HSE06, without phonons or spin–orbit coupling", "program": "dft", "known_error": "In our tests on 44 magnetic insulators of 3d metals, HSE06 missed the measured gap, mostly an edge of absorption, by 0.7 eV on average, and was usually too wide."}, "notes": ["Whether the gap is direct is judged in the zone of the magnetic cell, which is twice as large as the crystal's primitive cell and folds its bands.", "HSE06 can open a false gap in a magnetic chalcogenide, pnictide or intermetallic compound of V, Cr, Fe, Co or Ni that is really a metal, or make a real gap far too wide: in one of our tests three times the measured one.", "The remaining notes are on the crystal's structure and ground state.", "r²SCAN can choose the wrong magnetic order, or give one to a crystal that really has none."], "structure": {"cell": {"a": 14.007, "b": 3.484, "c": 5.982, "beta": 114.79}, "sites": [["Ag", "2a", 0, 0, 0], ["Cr", "2a", 0.2523, 0, 0.2697], ["Ti", "2a", 0.7474, 0, 0.7314], ["S", "2a", 0.1362, 0, 0.48], ["S", "2a", 0.3532, 0, 0.0296], ["S", "2a", 0.6485, 0, -0.0042], ["S", "2a", 0.8617, 0, 0.5324]], "relaxed_in": "r²SCAN", "starting_structure": "a calculated one from the Materials Project"}, "values": {"band_gap_eV": 1.01, "gap_type": "indirect, but nearly direct", "least_direct_gap_eV": 1.03}, "ground_state": {"method": "r²SCAN", "program": "dft", "energy_above_hull_meV_per_atom": 13, "band_gap_eV": 0.51, "magnetic_order": "antiferromagnetic"}, "notes_on_the_results": {"notes": ["The remaining notes are on the crystal's structure and ground state.", "Another structure of this formula, one from the Materials Project in space group I2_12_12_1, lies 9 meV per atom below the crystal."]}, "run_times": {"this_property": ["HSE06 single point with band energies (14 atoms, 36 k-points, bands at 5 k-points, spin-polarised): 73 s on 16 vCPUs (AMD EPYC)."]}}